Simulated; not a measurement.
{"formula": "NbSeI", "space_group": "R3m", "property": "band gap", "method": {"name": "HSE06, without phonons or spin–orbit coupling", "program": "dft", "known_error": "In our one test on a magnet of a 4d or 5d metal HSE06's gap was about 2 eV wider than the measured one, and in 44 magnetic insulators of 3d metals it missed by 0.7 eV on average."}, "notes": ["The least direct gap is taken within one spin.", "Spin–orbit coupling, which is left out, may narrow this gap.", "In our tests on 207 iodides, it took 0.2 eV off the gap in the median, and up to 0.5.", "HSE06's band edges were sought on its k-mesh, at points where the ground state's bands lie at or near their edges, and where its own levels pointed to a narrower gap. So a place that symmetry doesn't fix is usually taken from those bands, and is only rough.", "An atomic sphere holds only a third to three quarters of a 4d or 5d ion's spin.", "Coordinates of k are in the reciprocal axes of the conventional cell.", "The remaining notes are on the crystal's structure and ground state.", "r²SCAN+rVV10 can choose the wrong magnetic order, or give one to a crystal that really has none."], "caution": "The crystal's structure or ground state is in some doubt; see the notes after the results.", "structure": {"cell": {"a": 7.74, "c": 18.4}, "sites": [["Nb", "3a", 0, 0, 0], ["Nb", "9b", 0.1348, 0.8652, 0.8785], ["Se", "3a", 0, 0, 0.7804], ["Se", "9b", 0.1548, 0.8452, 0.6165], ["I", "3a", 0, 0, 0.2848], ["I", "9b", 0.1626, 0.8374, 0.1165]], "relaxed_in": "r²SCAN+rVV10", "starting_structure": "a measured one from the Crystallography Open Database"}, "values": {"band_gap_eV": 1.1, "gap_type": "between opposite spins", "valence_top_at": "near k = (0.29, 0.29, 0.14)", "conduction_bottom_at": "zone-boundary point k = (0, 0.5, 1)", "least_direct_gap_eV": 1.33, "least_direct_gap_at": "zone-boundary point k = (0, 0, 1.5)", "band_gap_with_spin_orbit_eV": null, "sizes_of_the_largest_moments_within_atomic_spheres_μB": {"Nb": 0.47}}, "ground_state": {"method": "r²SCAN+rVV10", "program": "dft", "energy_above_hull_meV_per_atom": 0, "band_gap_eV": 0.55, "band_gap_with_spin_orbit_eV": 0.51, "magnetic_order": "ferromagnetic", "kind_of_order_is_decided_in_this_method": false}, "notes_on_the_results": {"notes": ["The valence top is in the majority spin, and the conduction bottom in the other.", "HSE06 with spin–orbit coupling isn't set up here for magnets. The change that the coupling makes in r²SCAN+rVV10 would leave a gap of 1.06 eV, but what it does to this partly filled shell there needn't hold in HSE06.", "The remaining notes are on the crystal's structure and ground state.", "The crystal's relaxation began in space group F-43m with 12 atoms in the primitive cell, and didn't keep that symmetry.", "The magnetic order is undecided, since the lowest states are too close to rank with confidence."]}, "run_times": {"this_property": ["HSE06 single point with band energies (12 atoms, 3×3×3 k-mesh, bands at 8 k-points, spin-polarised): 1.9 min on 16 vCPUs (AMD EPYC)."]}}